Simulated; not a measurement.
{"formula": "RbNpSnTe3", "space_group": "P2_1/m", "property": "magnetic ground state among collinear orders", "method": {"name": "r²SCAN+rVV10", "program": "dft", "known_error": "On compounds of Ce, Yb and the actinides in our tests, it told rightly whether a magnet has a net moment or is an antiferromagnet in 29 of 41, and gave moments to 30 of 43 that have no magnetic order."}, "notes": ["The moments are spins alone, and a site's is that within a sphere whose radius is about 0.4 of its atom's shortest bond.", "A label such as Te2 counts that element's sites, in the structure's order.", "The values with spin–orbit coupling rest on a further run, with no atom moved and the spins started along c. All the others leave it out. A small change in an actinide's spin doesn't show that the coupling matters little.", "A partly filled 5f shell has several states in r²SCAN, and a calculation can end in one that is up to 0.1 eV per atom above the lowest, with another gap and another ranking of the magnetic orders.", "The moments on neptunium are the spins alone, without the orbital moment, which opposes the spin and is usually as large or larger. The real moments on neptunium, and their order, may be quite different, or they may vanish.", "The ground state's two gaps alone don't show whether spin–orbit coupling has inverted the bands.", "With moments on an open 5f shell, the gap in r²SCAN+rVV10 was typically one to two thirds of HSE06's in our tests, both without spin–orbit coupling, which may narrow them.", "With spin–orbit coupling a gap in r²SCAN+rVV10 is usually too narrow, unless the bands are inverted, so it needn't be nearer the real one than the gap without."], "caution": "Some of these results are doubtful; see the notes after them.", "structure": {"cell": {"a": 9.399, "b": 4.475, "c": 11.861, "beta": 108.42}, "sites": [["Rb", "2e", 0.2265, 0.25, 0.2749], ["Np", "2e", 0.6373, 0.25, 0.1593], ["Sn", "2e", 0.128, 0.25, 0.5536], ["Te", "2e", 0.1095, 0.25, 0.7882], ["Te", "2e", 0.609, 0.25, 0.8897], ["Te", "2e", 0.6554, 0.25, 0.4332]], "relaxed_in": "r²SCAN+rVV10", "starting_structure": "a calculated one from the Alexandria database"}, "values": {"magnetic_order": "ferromagnetic", "kind_of_order_is_decided_in_this_method": false, "net_moment_μB_per_formula_unit": 4.0, "magnetisation_T": 0.2, "site_moments_μB": {"Np": 3.83, "Te2": -0.05}, "with_spin_orbit": {"sizes_of_spin_moments_μB": {"Np": 3.7}, "net_spin_moment_μB_per_formula_unit": 3.88}, "without_it_on_the_same_k_points": {"sizes_of_spin_moments_μB": {"Np": 3.83}, "net_spin_moment_μB_per_formula_unit": 4.0}, "list_of_orders_from_another_structure_or_filling": [{"order": "spins opposed in half of the Np–Np pairs at 4.45 Å, half at 9.01 Å and half at 9.07 Å", "energy_meV_per_magnetic_atom": -210}, {"order": "spins opposed in none of the Np–Np pairs at 4.45 Å, all at 9.01 Å and none at 9.07 Å", "energy_meV_per_magnetic_atom": 0.0}, {"order": "parallel spins", "energy_meV_per_magnetic_atom": 0}, {"order": "spins opposed in none of the Np–Np pairs at 4.45 Å, none at 9.01 Å and all at 9.07 Å", "energy_meV_per_magnetic_atom": 0.1}, {"order": "spins opposed in all of the Np–Np pairs at 4.45 Å, none at 9.01 Å and none at 9.07 Å", "energy_meV_per_magnetic_atom": 9.7}]}, "ground_state": {"method": "r²SCAN+rVV10", "program": "dft", "energy_above_hull_meV_per_atom": 32}, "notes_on_the_results": {"notes": ["By their coarse meshes of k-points, the list's energies can be several meV off.", "The magnetic order is undecided, since an order that lay near or below parallel spins in rougher runs has no final run on this structure. The values are for the lowest that has one.", "This is the lowest state found from nine collinear starts. The list's distances and energies, per Np, are from rougher runs with fewer k-points, on the structure to which parallel spins first relaxed. With the two compared states relaxed and with the full k-points, the best other state (spins opposed in all of the pairs at 4.45 Å, all at 9.01 Å and all at 9.07 Å) lies 6.4 meV per Np higher. The list leaves out further states, from +0.1 up. In the list, the states at 0.0, 0, +0.1 and +9.7 are metals.", "Parallel spins gain 220 meV per Np by a distortion that changes the crystal's symmetry, to which an opposed order led. Much of that gain may come from another filling of the f orbitals, and not from the atoms' moves.", "Another order, which lay level with parallel spins in the rougher runs, has no final run on this state's structure. So their lead may be smaller.", "The list is from before parallel spins gained 220 meV per Np, so its differences hold much of that gain, and aren't couplings of the spins."]}}